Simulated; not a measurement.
{"title": "Diffusion of K through W, by vacancies", "series": ["Guests in W, on the host's site", "K in elemental metals, on the host's site"], "method": "Plane-wave PAW DFT in our DFT code, in a neutral periodic cell of the ideal crystal, of fixed size, at 0 K, with no zero-point energy or spin–orbit coupling. The learned potential PET-OMat-S 1.0 proposed starting structures, and gives none of the values. r²SCAN relaxed them with quicker settings: a 2×2×2 k-mesh, a smearing of 0.2 eV, coarser grids, larger cores for a host's late metals, and plane waves that fade out around 390 eV. r²SCAN's energies are single points at those structures, on a 5×5×5 mesh (interpolated from a coarser one) with that cutoff at 390 eV and a search for lower electronic and magnetic states, and are extrapolated from a smearing of 0.1 eV to none. PBEsol, RPBE and optB86b-vdW gave single points on the coarse mesh, with spin only where r²SCAN has moments and with those structures stretched to each one's own lattice, and take r²SCAN's correction for the mesh.", "search": "The potential found 3 forms and tried 24 paths between them. r²SCAN then made 4 relaxations, screened the saddles that could matter by single points, and made 2 climbing-image elastic bands, from bent starts. No saddle's vibrations were calculated. The search allows one vacancy, within 5.0 Å of the guest, and at most one host atom on a wrong site, so it leaves out clusters of vacancies. This is diffusion through the perfect lattice, while in a real film grain boundaries are often much faster.", "definitions": "The migration barrier is the highest saddle of the lowest path found on which the guest can travel without end, over the defect's lowest form. The pair has to travel as a whole, so the vacancy must also get round the guest, or leave it and come back. A binding energy is positive where the two attract. The activation energies are the highest saddle over the lone guest on its site, with and without the cost of making the vacancy, and hold at low temperature while few guests are paired. But where a vacancy costs less than the binding energy, most guests on these sites are paired in equilibrium, so the one with equilibrium vacancies counts from the pair, and equals the migration barrier. Clusters aren't allowed for. A guest that prefers another sort of site has to pay that difference too. A removed host atom joins the host. A relaxation volume is by how much the defect would swell a free crystal, and directions are on the conventional cell's three axes.", "known_errors": "Against measurements, the main method's activation energies were 7% off on average (0.23 eV, and at worst 32% too low, for Pt in Pt) for self-diffusion in 9 metals, and 6% off on average (0.22 eV, and at worst 17% too high, for Al in Zr) for 14 solutes in Ni, W, Ti and Zr. Differences between guests in one host were off by 0.28 eV, which is 74% of their mean size, and 10 of the 11 over 0.3 eV had the right sign. That misses our mark for the differences. The barrier wasn't checked apart from the other terms. In tests, a final mesh 1.6 times as dense moved 9 barriers by 0.01 eV on average (0.4% of their size, and 0.03 eV at most), and 21 vacancies' formation energies by 0.03 eV on average (1.4% of their size, and 0.13 eV at most). Cells of twice the size moved 14 barriers by 0.09 eV on average (3.0% of their size, and 0.39 eV at most), and 12 vacancies' formation energies by 0.07 eV on average (2.3% of their size, and 0.29 eV at most). VASP in our DFT code's place moved 7 barriers by 0.01 eV on average (0.3% of their size, and 0.02 eV at most), and 4 vacancies' formation energies by 0.01 eV on average (0.3% of their size, and 0.02 eV at most). The search can miss a lower path or form. Of 53 routes that a test searched again, twice as hard and with other potentials, 4 ended with a saddle or a resting form over 0.1 eV lower, and 2 with one that much higher, by up to 23% of the barrier. Binding energies are less sure in proportion. The denser mesh moved 7 of them by 0.03 eV on average (9% of their size, and 0.06 eV at most), and the larger cells moved 10 by 0.04 eV (10%, and 0.14 eV at most).", "host": {"name": "W", "structure": "body-centred cubic", "space_group": "Im-3m (229)", "r²SCAN lattice constants, Å": [3.169, 3.169, 3.169], "r²SCAN bulk modulus, GPa": 319, "supercell": "108 sites, at least 13.44 Å from their images"}, "values": {"migration barrier, eV": {"r²SCAN": 2.53, "PBEsol": 2.33, "RPBE": 2.25, "optB86b-vdW": 2.25}, "vacancy's formation energy, eV": {"r²SCAN": 3.61, "PBEsol": 3.41, "RPBE": 3.24, "optB86b-vdW": 3.27}, "activation energy with equilibrium vacancies, eV": {"r²SCAN": 4.72, "PBEsol": 4.63, "RPBE": 4.25, "optB86b-vdW": 4.48}, "binding energy of the lowest pair, eV": {"r²SCAN": 1.42, "PBEsol": 1.11, "RPBE": 1.24, "optB86b-vdW": 1.05}, "activation energy at a fixed concentration of vacancies, eV": {"r²SCAN": 1.11, "PBEsol": 1.22, "RPBE": 1.01, "optB86b-vdW": 1.2}, "r²SCAN binding energy of a pair 4.48 Å apart, partly with the quicker settings, eV": 0.09, "the path's highest hop that moves the guest": {"in which": "the guest moves 0.99 Å", "its top over the lowest pair, eV": {"r²SCAN": 0.02, "PBEsol": 0.03, "RPBE": 0.02, "optB86b-vdW": 0.03}}, "directions": "That barrier is for travel in all three dimensions.", "agreement": "r²SCAN, PBEsol, RPBE and optB86b-vdW put the migration barrier from 2.25 to 2.53 eV, a spread of 11% of r²SCAN's value."}, "rates": {"about": "Each is log₁₀ of a rate in s⁻¹, as ν exp(−E/kT) with that functional's energy. ν is 3.1 THz, the frequency in a sine-shaped well of the limiting hop's r²SCAN height, length and mass. That leaves out the entropy and the number of equivalent hops, which can add two or more decades, and an error of 0.1 eV is 0.75 decades at 400 °C.", "one pair's passages over the highest saddle": {"100 °C": {"r²SCAN": -21.7, "PBEsol": -19.0, "RPBE": -18.0, "optB86b-vdW": -17.9}, "400 °C": {"r²SCAN": -6.5, "PBEsol": -5.0, "RPBE": -4.4, "optB86b-vdW": -4.4}, "800 °C": {"r²SCAN": 0.6, "PBEsol": 1.5, "RPBE": 1.9, "optB86b-vdW": 1.9}}, "one guest atom's, with equilibrium vacancies": {"100 °C": {"r²SCAN": -51.3, "PBEsol": -50.1, "RPBE": -45.0, "optB86b-vdW": -48.0}, "400 °C": {"r²SCAN": -22.9, "PBEsol": -22.2, "RPBE": -19.4, "optB86b-vdW": -21.0}, "800 °C": {"r²SCAN": -9.7, "PBEsol": -9.3, "RPBE": -7.5, "optB86b-vdW": -8.5}}}, "the lowest form, in r²SCAN": {"form": "The guest lies off the sites, 0.88 Å from the nearest. Empty sites: W (0.9 Å from the guest), W (1.9 Å from the guest).", "guest's nearest atoms' distances, Å": {"W": [2.7, 2.7, 2.71, 2.86, 2.87, 2.87, 3.16, 3.16, 3.16]}, "guest's Bader charge, e": 0.45, "guest's Bader volume, Å³": 13.3, "guest's moment, μB": 0.0, "relaxation volume, Å³": 0.7, "atoms around the guest (x y z from it, Å)": "W -1.12 2.18 -1.14; W -1.12 -1.14 2.18; W 2.18 -1.13 -1.13; W -2.75 0.54 0.54; W 0.55 -2.76 0.54; W 0.55 0.54 -2.76; W -1.10 2.09 2.09; W 2.10 -1.11 2.09; W 2.10 2.09 -1.11"}, "the highest saddle, in r²SCAN": {"on a hop in which": "an atom of W moves 2.65 Å", "that atom's nearest atoms' distances, Å": {"W": [2.61, 2.71, 2.71, 2.73, 2.73, 2.8, 3.14, 3.14], "K": [3.04]}, "guest's nearest atoms' distances, Å": {"W": [2.75, 2.75, 2.77, 2.87, 2.91, 2.91, 3.02, 3.04, 3.07, 3.13, 3.14, 3.31, 3.32, 3.33]}, "guest's Bader charge, e": 0.43, "guest's Bader volume, Å³": 12.3, "guest's moment, μB": 0.0, "relaxation volume, Å³": 1.6, "atoms around the guest (x y z from it, Å)": "W -1.50 -1.47 1.78; W 1.78 -1.46 -1.50; W -1.50 1.79 -1.50; W 1.75 -1.46 1.75; W 1.75 1.78 -1.49; W -1.48 1.78 1.75; W 1.73 1.76 1.73; W -2.05 -0.91 -2.05; W 0.13 -3.06 0.13; W -3.12 0.21 0.18; W 0.18 0.21 -3.13; W 0.14 0.16 3.31; W 3.31 0.16 0.13; W 0.13 3.33 0.13"}, "path": {"about": "Energies here are r²SCAN's with the quicker settings, over form A, which is the lowest with the final ones. These hops can be repeated without end, and each round advances the guest by 0.91 Å along [1 1 -1] on average.", "forms": {"A": {"energy, eV": 0.0, "form": "The guest lies off the sites, 0.88 Å from the nearest. Empty sites: W (0.9 Å from the guest), W (1.9 Å from the guest)."}, "B": {"energy, eV": 1.33, "form": "The guest is on a site of W, 0.03 Å from its centre. Empty site: W (4.5 Å from the guest)."}}, "hops": [{"from": "A", "to": "B", "in which": "an atom of W moves 2.65 Å", "top, eV": 2.51}, {"from": "B", "to": "A", "in which": "an atom of W moves 2.65 Å", "top, eV": 2.51}, {"from": "A", "to": "A", "in which": "the guest moves 0.99 Å", "top, eV": 0.03}]}, "run_times": ["r²SCAN relaxation of the perfect supercell, in our DFT code (108 atoms): 88 s on 16 vCPUs (AMD EPYC).", "r²SCAN single points at the full cutoff, on the fine mesh with a search for lower electronic states, and on the coarse mesh, in our DFT code, 2 runs (107 to 108 atoms): 677 to 700 s each on 16 vCPUs (AMD EPYC).", "single points in PBEsol, RPBE, optB86b-vdW, in our DFT code, 2 runs (107 to 108 atoms): 167 to 211 s each on 8 vCPUs (AMD EPYC).", "relaxations of a reference crystal or molecule in each functional, in our DFT code, 4 runs (1 to 2 atoms): 4 to 15 s each on 8 vCPUs (AMD EPYC).", "a search for forms and paths with the learned potential PET-OMat-S 1.0, which only proposes structures (107 atoms): 218 s on 8 vCPUs (AMD EPYC).", "a stretch of the search for the lowest path, which is many r²SCAN relaxations and elastic bands, in our DFT code (107 atoms): 49 s on one H100.", "r²SCAN single points at the full cutoff, on the fine mesh with a search for lower electronic states, and on the coarse mesh, in our DFT code, 4 runs (107 to 108 atoms): 36 to 44 s each on one H100.", "single points in PBEsol, RPBE, optB86b-vdW, in our DFT code, 2 runs (107 to 108 atoms): 10 to 36 s each on one H100.", "a search for single sites' forms with the learned potential PET-OMat-S 1.0, which only proposes structures, 2 runs (107 to 108 atoms): 50 to 94 s each on 4 vCPUs (AMD EPYC).", "r²SCAN relaxations of one site, in our DFT code, 2 runs (107 to 108 atoms): 176 to 191 s each on 8 vCPUs (AMD EPYC, AMD EPYC 9755)."]}